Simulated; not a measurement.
{"formula": "AgF", "space_group": "P2_1/m", "property": "orbital make-up of the electronic states", "method": {"name": "r²SCAN, with Löwdin's projections of the states", "program": "our DFT code", "known_error": "In our tests on 61 crystals, our DFT code and VASP agreed within 0.05 eV on a centre and 1 point on a share nine times in ten, but another choice of orbitals often changes a share by 10 to 60% of itself, and typically moves a centre by 0.1 eV, or by 0.3 for an early metal's d and 0.7 for a metal's p."}, "notes": ["Our DFT code projects the states on free atoms' orbitals, made orthogonal by Löwdin's method, and our own script averages over energy, so counts and shares are approximate.", "A shell's centre is the mean energy of the middle 80% of its filled states, over all its element's atoms, and its marks are the means around their 10% and 90% points. Its count includes its share of the bonds, so a formally empty shell has one too.", "What a shell has below the lowest energy that is counted, as in the 2s bands of N, O and F, is left out, so its count can be short.", "Energies are from the Fermi level, and states are counted down to −12 eV. A shell may have gaps between its marks, so its centre is a mean and needn't be a level. Weight in a distant band can pull a mark far out, and the centre too.", "Densities of states are of both spins, and are converged to about 5%, except beside narrow peaks and in dips. Those at the Fermi level are averaged over about 0.1 eV, so beside a steep edge they take in its tail.", "The rest of the states lies in shells that aren't named, such as most elements' outer s, or in no orbital, as between the atoms. Most metals' empty p shells aren't projected on, so their neighbours' counts and shares take in part of that weight.", "The remaining notes are on the crystal's structure and ground state.", "r²SCAN puts Cu's and Ag's filled d levels too high, so such a compound's gap is typically 1 to 2 eV too narrow, and can close."], "caution": "Some of these results are doubtful; see the notes after them.", "values": {"filled_shells": {"Ag 4d": {"electrons_per_atom": 9.9, "centre_eV": -1.58, "lower_mark_eV": -3.6, "upper_mark_eV": -0.6}, "F 2p": {"electrons_per_atom": 5.7, "centre_eV": -3.99, "lower_mark_eV": -5.0, "upper_mark_eV": -1.0}}, "states_at_the_fermi_level_per_eV_per_atom": 0.033, "mean_states_per_eV_per_atom_in_ranges_from_the_fermi_level": {"−1.5 to 0 eV": 2.13, "−0.3 to 0 eV": 0.51, "0 to 0.3 eV": 0.01, "0 to 1.5 eV": 0.031}, "shares_at_the_fermi_level_percent": {"Ag 4d": 66, "F 2p": 32, "the rest": 2}, "states_at_the_fermi_level_per_eV_per_atom_of_its_element": {"Ag 4d": 0.044, "F 2p": 0.021}}, "structure": {"cell": {"a": 3.719, "b": 3.173, "c": 4.933, "beta": 99.77}, "sites": [["Ag", "2e", 0.1971, 0.25, 0.2254], ["F", "2e", 0.2997, 0.25, 0.7292]], "relaxed_in": "r²SCAN", "starting_structure": "a calculated one from the Open Quantum Materials Database"}, "ground_state": {"method": "r²SCAN", "program": "our DFT code", "energy_above_hull_meV_per_atom": 9, "magnetic_order": "none"}, "notes_on_the_results": {"notes": ["Averaged over about 0.1 eV, the curve that gives the ranges' means has 0.117 at its own Fermi level, so the figures at the Fermi level depend much on how the states are smeared and sampled.", "Within 1.5 eV of the Fermi level the density of states, per eV and atom and averaged over about 0.1 eV, is highest (4.20) at −1.25 eV. It stays above half of that from −1.58 to −0.93 eV, which reaches beyond those 1.5 eV. Within 1.5 eV of the Fermi level it is lowest (0.013) at +0.20 eV.", "The remaining notes are on the crystal's structure and ground state.", "The crystal lies 9 meV per atom above another structure of this formula, one from our own calculations in space group P6_3/mmc."]}, "run_times": {"this_property": ["Our DFT code, r²SCAN single point with density of states (4 atoms, 770 k-points, 5,292-point k-mesh for the density of states): 9 s on 16 vCPUs (AMD EPYC)."]}}